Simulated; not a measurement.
{"formula": "Cs4US5", "space_group": "I4", "property": "Bader charges", "method": {"name": "r²SCAN+rVV10, with Bader's analysis of the density", "program": "our DFT code", "known_error": "In our tests on over 100 crystals, our DFT code's and VASP's mean charges of an element differed by 0.01 e in the median, and by about 0.3 e at most, in perchlorates, where our DFT code's match a calculation with all the electrons."}, "notes": ["A Bader charge is not an oxidation state: in a salt it's usually smaller, and in an alloy it also counts how the atoms share the space.", "Our own script averages the atoms' charges, and gives any maximum of the density on a bond between two like atoms of a non-metal or metalloid to those atoms.", "The values leave out spin–orbit coupling.", "The remaining notes are on the crystal's structure and ground state.", "The gap in r²SCAN+rVV10 is typically 20 to 30% too narrow, by our tests.", "With spin–orbit coupling a gap in r²SCAN+rVV10 is usually too narrow, so it needn't be nearer the real one than the gap without."], "values": {"mean_charges_e": {"Cs": 0.8, "U": 2.16, "S": -1.07}, "mean_basin_volumes_Å3": {"Cs": 39.0, "U": 20.0, "S": 36.2}}, "structure": {"cell": {"a": 10.316, "c": 6.714}, "sites": [["Cs", "8c", 0.0794, 0.3113, 0], ["U", "2a", 0, 0, 0.4692], ["S", "2a", 0, 0, 0.0973], ["S", "8c", 0.087, 0.2263, 0.5024]], "relaxed_in": "r²SCAN+rVV10", "starting_structure": "a calculated one from the Open Quantum Materials Database"}, "ground_state": {"method": "r²SCAN+rVV10", "program": "our DFT code", "energy_above_hull_meV_per_atom": 53, "magnetic_order": "none"}, "notes_on_the_results": {"notes": ["The remaining notes are on the crystal's structure and ground state.", "Another structure of this formula, one built by analogy with a form of K₄UO₅, in space group P-1, lies 53 meV per atom below the crystal."]}, "run_times": {"this_property": ["Our DFT code, r²SCAN+rVV10 single point with Bader charges (10 atoms, 108 k-points): 2.6 min on 4 vCPUs (Intel Xeon)."]}}